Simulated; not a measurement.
{"formula": "Mo4Mn2Zn3C3", "space_group": "C2/c", "property": "relaxed structure and formation energy", "method": {"name": "r²SCAN", "program": "dft", "known_error": "On magnetic metals in our tests, it missed measured formation enthalpies by 0.08 eV per atom and volumes by 2% on average. Its competing phases and elements may have used any of our builds. Put on one zero, their energies agreed within 0.13 meV per atom in nine of ten, but about one magnetic run in fifty ended in another state."}, "notes": ["A learned potential took the relaxation's first steps, and DFT finished it. No distortion of lower symmetry was looked for, except any that an order of spins or orbitals brings, so the crystal may be unstable against one.", "The hull is built from a list of measured and predicted phases of these elements, in the same method. Most of those were relaxed by a learned potential and then loosely by DFT, which in a few left the potential's cell as it was.", "In our tests the cohesive energies of 22 transition metals missed by 0.4 eV per atom on average, and a compound carries its elements' errors in proportion.", "The states at the Fermi level are averaged over about 0.1 eV.", "A label such as Mo1 counts that element's sites, in the structure's order.", "Our list of phases has no other structure of this formula, so none was compared.", "r²SCAN can give a metal moments that are too large, or that the real one lacks, and can choose the wrong order."], "structure": {"cell": {"a": 8.935, "b": 5.158, "c": 13.564, "beta": 102.91}, "sites": [["Mo", "8f", 0.1123, 0.0841, 0.0875], ["Mo", "8f", 0.2209, 0.0844, 0.4125], ["Mn", "8f", 0.0555, 0.4151, 0.9126], ["Zn", "4e", 0, 0.9044, 0.25], ["Zn", "8f", 0.1595, 0.4237, 0.2496], ["C", "4c", 0.25, 0.25, 0], ["C", "8f", 0.0815, 0.2552, 0.5001]], "relaxed_in": "r²SCAN", "before_relaxation": {"source": "a calculated one from the Open Quantum Materials Database", "space_group": "C2/c", "cell": {"a": 8.974, "b": 5.165, "c": 13.491, "beta": 102.98}, "sites": [["Mo", "8f", 0.1126, 0.082, 0.0882], ["Mo", "8f", 0.2199, 0.0848, 0.4119], ["Mn", "8f", 0.0576, 0.4147, 0.9172], ["Zn", "4e", 0, 0.8942, 0.25], ["Zn", "8f", 0.1535, 0.4318, 0.2492], ["C", "4c", 0.25, 0.25, 0], ["C", "8f", 0.0795, 0.2609, 0.5]]}}, "values": {"formation_energy_eV_per_atom": -0.033, "energy_above_hull_meV_per_atom": 98, "cohesive_energy_eV_per_atom": 4.72, "band_gap_eV": 0.0, "states_at_fermi_level_per_eV_per_atom": 0.5, "unenhanced_sommerfeld_coefficient_mJ_per_K2_per_mol_of_atoms": 1.17, "density_g_per_cm3": 7.91, "volume_Å3_per_atom": 12.69, "magnetic_order": "ferromagnetic", "kind_of_order_is_decided_in_this_method": true, "net_moment_μB_per_formula_unit": 5.26, "dimensions_of_bonding": 3, "is_polar": false, "nearest_neighbours_Å": {"Mn–C": 2.06, "Mo–C": 2.07, "Mn–Zn": 2.71}, "neighbours": {"Mo1 and Mo2": "3 C at 2.07 to 2.10 Å, 3 Zn at 2.77 to 2.78 Å, 4 Mn at 2.87 to 2.99 Å and 5 Mo at 2.88 to 2.98 Å", "Mn": "3 C at 2.06 Å, 3 Zn at 2.71 Å, 8 Mo at 2.87 to 2.99 Å and 1 Mn at 2.90 Å", "Zn1 and Zn2": "2 Mn at 2.71 Å, 4 Mo at 2.77 to 2.78 Å and 6 Zn at 2.85 to 3.04 Å [anticuboctahedron]", "C1": "2 Mn at 2.06 Å and 4 Mo (2 at 2.07 and 2 at 2.08 Å) [CMn₂Mo₄ octahedron]", "C2": "2 Mn at 2.06 Å and 4 Mo (2 at 2.07 and 2 at 2.10 Å) [CMn₂Mo₄ octahedron]"}, "lowest_mixture_of_other_formulas": [{"formula": "MoC", "space_group": "P-6m2", "share_of_atoms": 0.333, "formation_energy_eV_per_atom": -0.159, "structure_is_from": "the Materials Project"}, {"formula": "Mo2C", "space_group": "Pbcn", "share_of_atoms": 0.25, "formation_energy_eV_per_atom": -0.132, "structure_is_from": "the Materials Project"}, {"formula": "MnZn2", "space_group": "P6_3/mmc", "share_of_atoms": 0.25, "formation_energy_eV_per_atom": -0.105, "structure_is_by_analogy": true}, {"formula": "MnZn", "space_group": "Pm-3m", "share_of_atoms": 0.167, "formation_energy_eV_per_atom": -0.111, "structure_is_from": "the Materials Project"}], "energy_above_that_mixture_meV_per_atom": 98}, "notes_on_the_results": {"notes": ["Through its 3 C, each Mo shares edges with 2 Mo and 1 Mn, and corners with 5 Mo (Mo–C–Mo 91 to 180°) and 4 Mn. Through its 3 C, Mn shares edges with 2 Mo and 1 Mn, and corners with 8 Mo and 1 Mn (Mn–C–Mn 180°). That count leaves out Zn.", "The formation energy is relative to bcc Mo, antiferromagnetic δ-Mn (lower in r²SCAN than its usual form), hcp Zn and graphite."]}, "run_times": {"relaxation_and_ground_state": ["The learned potential PET-OMat, first guess at the structure, which DFT may not use (24 atoms): 12 s on 4 vCPUs (Intel Xeon).", "r²SCAN single point (24 atoms, 36 k-points, spin-polarised): 51 s on 4 vCPUs (Intel Xeon).", "r²SCAN single point, 14 runs: from 10 s (24 atoms, 120 k-points, spin-polarised, light settings) to 2.2 min (48 atoms, 150 k-points, spin-polarised) on 16 vCPUs, summing to 12 min.", "r²SCAN relaxation, 3 runs (spin-polarised): from 27 s (24 atoms, 144 k-points, 7 steps) to 3.9 min (24 atoms, 147 k-points, 11 steps) on 16 vCPUs, summing to 6.2 min.", "r²SCAN single point with band energies (24 atoms, 300 k-points, bands at 234 k-points, spin-polarised): 53 s on 16 vCPUs (AMD EPYC).", "Together these used 5.1 vCPU-hours."]}}